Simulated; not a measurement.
{"material": "amorphous Si₅₀La₃₁Zr₁₉ oxynitride with 39% N", "nominal_atomic_percent": {"La": 12.19, "N": 23.67, "O": 37.02, "Si": 19.65, "Zr": 7.47}, "how_its_cells_were_made": "The learned potential PET-MAD-S 1.6 cooled 6 melts of about 100 atoms (starting temperature 3700 to 4200 K) at 81 to 93 K/ps, with its pressure corrected to DFT's, to 45% of their starting temperature, and then to 300 K in a few ps. VASP, in r²SCAN+rVV10 without spin, then relaxed each glass's atoms and volume at 0 K. Springs kept the hot anions from pairing. So fast a quench leaves more disorder than a real glass has, and the composition may really crystallise or unmix.", "cell": "Number 3 of 6. One cell's values scatter about the glass's.", "atoms_in_the_cell": {"La": 13, "N": 23, "O": 37, "Si": 19, "Zr": 7}, "structure": {"method": "A learned potential's quench, last relaxed in r²SCAN+rVV10 by our DFT code.", "cubic_cell_side_angstrom": 11.226, "positions_angstrom": {"La": [[10.82, 2.92, 6.22], [8.53, 8.16, 5.27], [6.17, 5.12, 10.11], [2.07, 3.54, 9.47], [0.51, 9.1, 7.15], [1.68, 0.28, 4.27], [0.26, 9.69, 0.54], [5.18, 10.95, 2.63], [5.27, 5.96, 5.69], [7.64, 11.13, 7.26], [0.85, 5.52, 1.78], [4.74, 4.84, 2.2], [8.95, 0.64, 3.67]], "N": [[6.79, 2.25, 10.17], [4.86, 8.47, 1.97], [4.3, 0.21, 5.13], [0.51, 1.78, 8.47], [8.75, 3.86, 10.27], [5.06, 11.1, 10.43], [5.52, 8.49, 10.3], [6.94, 4.39, 1.4], [1.82, 6.64, 8.6], [10.19, 10.6, 8.57], [3.24, 8.87, 7.82], [2.47, 3.47, 2.36], [0.88, 7.04, 3.56], [3.33, 1.43, 8.13], [9.5, 2.28, 1.79], [0.69, 4.42, 4.35], [9.75, 5.82, 0.64], [5.08, 8.27, 4.76], [7.57, 9.91, 9.42], [6.45, 6.36, 3.4], [8.06, 7.59, 1.27], [9.82, 8.52, 10.47], [10.77, 9.0, 5.1]], "O": [[8.84, 8.57, 7.75], [5.88, 9.5, 7.25], [2.19, 9.18, 4.99], [0.19, 6.34, 6.24], [8.13, 2.24, 5.82], [1.8, 10.78, 9.45], [0.95, 1.41, 1.27], [0.96, 9.71, 2.77], [6.81, 1.36, 2.38], [4.42, 3.81, 9.39], [0.82, 7.43, 0.08], [2.08, 5.32, 10.97], [4.85, 6.64, 8.27], [2.54, 2.55, 5.08], [7.44, 3.75, 7.9], [3.55, 4.87, 4.25], [9.35, 10.01, 2.02], [8.14, 10.45, 5.27], [9.63, 5.96, 4.11], [10.89, 1.36, 4.75], [5.65, 3.48, 5.77], [2.93, 6.42, 6.51], [10.36, 0.99, 10.76], [7.0, 10.17, 0.86], [7.12, 9.08, 3.2], [3.1, 8.6, 11.15], [1.55, 11.19, 6.74], [0.01, 3.51, 0.06], [1.45, 4.22, 7.25], [9.07, 1.78, 8.5], [7.1, 6.85, 6.74], [3.27, 2.19, 0.02], [7.88, 6.77, 9.86], [4.63, 6.27, 0.37], [5.98, 1.68, 7.43], [3.19, 0.81, 2.32], [11.08, 5.42, 9.61]], "Si": [[9.17, 9.39, 9.19], [2.52, 2.02, 1.47], [8.04, 2.86, 9.2], [10.41, 0.94, 9.1], [6.88, 2.85, 6.62], [1.15, 6.38, 10.15], [10.1, 4.66, 10.7], [8.94, 7.2, 11.08], [2.28, 3.84, 4.05], [1.49, 5.8, 7.09], [0.85, 8.65, 4.06], [1.8, 0.67, 8.19], [7.99, 9.19, 1.77], [5.79, 7.94, 3.26], [3.36, 7.22, 7.97], [4.57, 7.91, 0.41], [0.03, 5.97, 4.56], [10.75, 2.06, 0.75], [6.35, 9.98, 10.58]], "Zr": [[8.17, 5.77, 2.37], [3.61, 9.8, 9.67], [4.14, 1.86, 6.22], [4.84, 1.81, 9.67], [6.74, 8.02, 8.37], [7.64, 2.53, 0.96], [4.14, 9.53, 5.95]]}}, "density": {"method": "The volume that VASP's r²SCAN+rVV10 gave after the learned potential's quench.", "known_error": "It was 4% from the measured density (root mean square) in 45 oxide glasses and dense films.", "g_per_cm3": 4.57}, "thermal_conductivity": {"method": "Calculated by the harmonic theory of Allen and Feldman, in r²SCAN+rVV10 without spin, by our plane-wave PAW DFT code. That relaxed the cell's atoms again at its volume, to 0.003 eV/Å, and found its force constants by perturbation theory, at 500 eV and Γ. They were interpolated to 4×4×4 wavevectors, with the long-ranged forces of the Born charges. A mode's diffusivity sums its couplings to the others by the heat flux, and we gave that sum's delta function a Gaussian's standard deviation of 1.3 meV, which is four spacings of the lower half of the modes. The modes have Bose–Einstein statistics, and the structure is frozen at every temperature. Anharmonicity, the long free paths of sound waves, any electrons' heat and a film's interfaces are left out.", "known_error": "It usually reads low, and it failed its check on films. For about 55 bulk oxide glasses at room temperature, it gave a median 0.8 of the measured value, and 0.65 to 1.1 for eight in ten. About a quarter of those were measured as diffusivities, which we multiplied by our own heat capacities. For 19 oxide and nitride films the median was 0.8 too, but that range was 0.5 to 1.6, and it predicted the changes between one laboratory's films no better than assuming none. In–Zn and In–Ga–Zn oxides read 0.45 to 0.75, and no oxide of Hf or Zr could be checked. Other temperatures are nearly unchecked, and the cold values can be much lower still, as Si₃N₄'s was at 100 K.", "at_300_k_w_per_m_k": 0.671, "along_x_y_and_z_at_300_k_w_per_m_k": [0.709, 0.669, 0.634], "by_temperature_w_per_m_k": {"100 K": 0.345, "150 K": 0.47, "200 K": 0.559, "250 K": 0.623, "300 K": 0.671, "400 K": 0.733, "500 K": 0.77, "600 K": 0.793}}, "dielectric_response": {"method": "Perturbation theory in r²SCAN+rVV10 by our DFT code, on a shifted 2×2×2 mesh, with the ions' part from the harmonic modes at Γ. One soft mode can dominate that part in a cell.", "known_error": "These weren't themselves checked against measurements. In 356 oxide cells both constants were a median 2% above those of a method in VASP, whose static constant erred by about 25% against measured oxides. That one was 1.6 to 1.8 times too high for five of nine films with much La or Zr, and only 0.4 to 0.6 of the four highest measured constants, those of Nb₂O₅, SrTa₂O₆, LaLuO₃ and a bismuth borate.", "electronic_dielectric_constant": 4.09, "static_dielectric_constant": 15.6, "mean_born_charges_e": {"La": 4.07, "N": -2.67, "O": -2.27, "Si": 3.25, "Zr": 4.36}}, "run_times": ["r²SCAN+rVV10 relaxation, perturbation theory with a field and Allen–Feldman sums in our DFT code (99 atoms): 496 s on 16 vCPUs (AMD EPYC)."]}